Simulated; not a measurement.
{"formula": "C7H6N2O5", "space_group": "Cc", "property": "effective masses", "method": {"name": "r²SCAN+rVV10 without spin–orbit coupling or phonons, as the bare bands' conductivity masses, averaged over each edge's carriers at 300 K", "program": "The DFT code and BoltzTraP2 26.3.1"}, "notes": ["A carrier's mass is the harmonic mean over directions.", "The distance to the next band is the least at one k-point, among the states within 0.1 eV of the edge.", "Values are capped at 50 mₑ. A heavier mass is only rough, and the interpolation's noise can make it far too light.", "Coordinates of k are in the reciprocal axes of the conventional cell.", "The remaining notes are on the crystal's structure and ground state.", "In a crystal of molecules, the gap in r²SCAN+rVV10 was typically 35 to 45% narrower than by G₀W₀ in our tests."], "caution": "The crystal's structure or ground state is in some doubt; see the notes after the results.", "structure": {"cell": {"a": 3.552, "b": 14.703, "c": 14.578, "beta": 92.3}, "sites": [["C", "4a", 0, 0.0228, 0], ["C", "4a", 0.0593, 0.0662, 0.4725], ["C", "4a", 0.0934, 0.0479, 0.0894], ["C", "4a", 0.1977, 0.1284, 0.5367], ["C", "4a", 0.2464, 0.0148, 0.6522], ["C", "4a", 0.2724, 0.1984, 0.7638], ["C", "4a", 0.2968, 0.1069, 0.6282], ["H", "4a", 0.1163, 0.2607, 0.7484], ["H", "4a", 0.0589, 0.1173, 0.1118], ["H", "4a", 0.0826, 0.1456, 0.786], ["H", "4a", 0.3827, 0.4275, 0.4522], ["H", "4a", 0.4936, 0.2106, 0.8159], ["H", "4a", 0.4911, 0.4116, 0.903], ["O", "4a", 0.091, 0.2817, 0.5535], ["O", "4a", 0.0876, 0.4751, 0.2904], ["O", "4a", 0.2724, 0.0983, 0.2613], ["O", "4a", 0.4036, 0.2368, 0.437], ["O", "4a", 0.4548, 0.1717, 0.6808], ["N", "4a", 0.2355, 0.2229, 0.5074], ["N", "4a", 0.3749, 0.0215, 0.241]], "relaxed_in": "r²SCAN+rVV10", "starting_structure": "a measured one from the Crystallography Open Database"}, "values": {"electron_mass_mₑ": 12, "electron_masses_by_direction_mₑ": {"along c": 5.0, "along b": 29, "normal to the bc plane": "over 50"}, "electron_density_of_states_mass_mₑ": 18, "effective_density_of_conduction_states_at_300_K_per_cm3": 1.9e+21, "conduction_bottom_at": "near k = (0.22, 0.58, 0.01)", "distance_to_the_next_conduction_band_eV": 0.0, "hole_mass_mₑ": 19, "hole_masses_by_direction_mₑ": {"along b": 11, "at 2° from the normal to the bc plane": 22, "at 2° from c": "over 50"}, "hole_density_of_states_mass_mₑ": 18, "effective_density_of_valence_states_at_300_K_per_cm3": 2e+21, "valence_top_at": "near k = (0.22, 0.58, 0.01)", "distance_to_the_next_valence_band_eV": 0.0}, "ground_state": {"method": "r²SCAN+rVV10", "program": "dft", "energy_above_hull_meV_per_atom": 578, "magnetic_order": "none"}, "notes_on_the_results": {"notes": ["Electrons, whose edge lies at a point near k = (0.22, 0.58, 0.01): 4.99 mₑ along c, 28.7 along b and 61 normal to the bc plane, with a harmonic mean of 11.9. Their density-of-states mass, with all bands and valleys, is 18.2 mₑ. At the edge's own wavevector, the next band lies 0.13 eV higher. Among the states within 0.1 eV of the edge, that vertical distance falls to zero.", "Holes, whose edge lies at a point near k = (0.22, 0.58, 0.01): 10.6 mₑ along b, 22.2 at 2° from the normal to the bc plane and 66 at 2° from c, with a harmonic mean of 19.5. Their density-of-states mass, with all bands and valleys, is 18.4 mₑ. At the edge's own wavevector, the next band lies 0.10 eV lower. Among the states within 0.1 eV of the edge, that vertical distance falls to zero.", "The remaining notes are on the crystal's structure and ground state.", "Its volume ends 9% smaller and its cell's a ends 8% shorter than in the measured structure from which it began. The calculation leaves out thermal and zero-point expansion."], "on_the_method": {"known_error": "We have no test on crystals of molecules or on bands as narrow as its electrons' and holes', whose masses depend strongly on the functional, and whose real carriers often hop as small polarons."}}, "run_times": {"this_property": ["r²SCAN+rVV10 single point with band energies, 6 runs (40 atoms, 40 k-points): from 9 s (bands at 2 k-points) to 50 s (bands at 320 k-points) on 16 vCPUs (AMD EPYC), summing to 3.1 min.", "BoltzTraP2, band interpolation and Boltzmann transport (40 atoms, 8 bands, 396 irreducible k-points): 5 s on 4 vCPUs (AMD EPYC).", "Together these used 49 vCPU-minutes."]}}